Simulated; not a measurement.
{"formula": "Fe(H2PO4)3", "space_group": "R-3c", "property": "phonon spectrum", "method": {"name": "harmonic phonons by finite displacements in r²SCAN+U", "program": "Our DFT code for the forces and phonopy 4.13 for the interpolation, with our own scripts for the force constants and sums", "known_error": "In our tests of r²SCAN, 11 of 136 crystals with a measured structure had an imaginary mode, and in 7 crystals whose lowest mode was at 20i to 73i cm⁻¹, VASP's lay within 9 cm⁻¹ of it."}, "notes": ["The LO–TO splitting is from Born charges and ε∞ found by perturbation theory in our DFT code with PBEsol+U, on the crystal as relaxed in PBEsol+U, with a U of 3.5 eV on Fe, so the longitudinal modes and the highest frequency are less sure than the rest.", "The optical frequencies at Γ are without the shift of the longitudinal modes.", "The zone's boundary is listed only where a wave doubles the cell.", "A negative frequency is an imaginary one.", "Wavevectors q are in the reciprocal axes of the conventional cell.", "The remaining notes are on the crystal's structure and ground state.", "In our tests on oxides, the gap in r²SCAN with a U missed measured ones by 0.5 eV on average, and was about as often too wide as too narrow.", "r²SCAN+U can choose the wrong magnetic order, or give one to a crystal that really has none."], "caution": "Some of these results are doubtful; see the notes after them.", "structure": {"cell": {"a": 9.043, "c": 22.833}, "sites": [["Fe", "6b", 0, 0, 0], ["H", "36f", 0.1398, 0.2626, 0.386], ["P", "18e", 0.4537, 0, 0.25], ["O", "36f", 0.0634, 0.4235, 0.5369], ["O", "36f", 0.0546, 0.2017, 0.0516]], "relaxed_in": "r²SCAN+U (U = 2.5 eV on Fe)", "starting_structure": "a calculated one from the Materials Project"}, "values": {"has_imaginary_modes": null, "highest_frequency_cm-1": 3648, "optical_frequencies_at_gamma_cm-1": [-19, -19, 29, 29, 30, 30, 67, 67, 79, 79, 83, 94, 127, 127, 129, 146, 146, 148, 148, 153, 160, 160, 160, 162, 176, 176, 179, 179, 187, 209, 255, 255, 273, 277, 277, 322, 324, 324, 337, 337, 343, 344, 359, 361, 361, 370, 370, 375, 375, 375, 381, 420, 434, 452, 452, 454, 454, 476, 476, 483, 483, 489, 497, 515, 515, 520, 520, 537, 537, 550, 550, 553, 558, 560, 560, 566, 569, 569, 570, 589, 636, 883, 883, 888, 904, 904, 905, 939, 939, 946, 991, 991, 991, 991, 1005, 1013, 1023, 1045, 1045, 1052, 1055, 1055, 1067, 1067, 1069, 1082, 1090, 1090, 1097, 1097, 1128, 1139, 1139, 1160, 1160, 1190, 1297, 3614, 3615, 3617, 3617, 3619, 3619, 3622, 3624, 3633, 3633, 3640, 3640], "highest_longitudinal_frequency_at_gamma_cm-1": 3648, "frequencies_at_zone_boundary_cm-1": {"q = (0, 1/2, 1)": [-11, 15, 22, 24, 24, 24, 37, 44, 73, 86, 89, 95, 99, 107, 111, 113, 123, 125, 126, 129, 136, 138, 139, 142, 148, 153, 160, 164, 168, 176, 195, 207, 209, 255, 266, 269, 276, 309, 313, 322, 328, 337, 344, 347, 351, 354, 359, 361, 362, 368, 368, 370, 374, 385, 429, 442, 443, 448, 451, 452, 473, 482, 487, 487, 490, 493, 520, 520, 522, 529, 534, 539, 546, 549, 553, 556, 557, 563, 569, 574, 589, 592, 594, 612, 882, 888, 892, 893, 894, 908, 941, 961, 966, 968, 971, 999, 999, 1018, 1023, 1033, 1039, 1041, 1050, 1054, 1056, 1057, 1059, 1063, 1090, 1102, 1103, 1106, 1109, 1112, 1142, 1151, 1166, 1184, 1246, 1274, 3615, 3615, 3616, 3617, 3621, 3621, 3624, 3632, 3633, 3634, 3636, 3641], "q = (1/2, 0, 1/2)": [-1, -1, 20, 20, 31, 31, 66, 66, 74, 74, 90, 90, 102, 102, 117, 117, 119, 119, 132, 132, 133, 133, 143, 143, 160, 160, 164, 164, 176, 176, 210, 210, 221, 221, 234, 234, 301, 301, 312, 312, 341, 341, 346, 346, 352, 352, 363, 363, 368, 368, 379, 379, 382, 382, 433, 433, 439, 439, 456, 456, 479, 479, 486, 486, 493, 493, 516, 516, 526, 526, 541, 541, 547, 547, 558, 558, 562, 562, 568, 568, 580, 580, 612, 612, 885, 885, 892, 892, 906, 906, 941, 941, 968, 968, 993, 993, 1005, 1005, 1025, 1025, 1040, 1040, 1054, 1054, 1056, 1056, 1069, 1069, 1091, 1091, 1104, 1104, 1114, 1114, 1147, 1147, 1165, 1165, 1265, 1265, 3615, 3615, 3617, 3617, 3621, 3621, 3625, 3625, 3637, 3637, 3640, 3640], "q = (0, 0, 3/2)": [11, 11, 11, 11, 34, 34, 70, 70, 70, 70, 84, 84, 100, 100, 100, 100, 118, 118, 132, 132, 132, 132, 148, 148, 168, 168, 168, 168, 169, 169, 214, 214, 214, 214, 247, 247, 315, 315, 315, 315, 339, 339, 342, 342, 342, 342, 363, 363, 370, 370, 370, 370, 384, 384, 430, 430, 460, 460, 460, 460, 477, 477, 477, 477, 498, 498, 516, 516, 516, 516, 546, 546, 546, 546, 553, 553, 565, 565, 565, 565, 570, 570, 615, 615, 890, 890, 890, 890, 896, 896, 959, 959, 959, 959, 992, 992, 1022, 1022, 1025, 1025, 1025, 1025, 1057, 1057, 1062, 1062, 1062, 1062, 1095, 1095, 1095, 1095, 1110, 1110, 1149, 1149, 1149, 1149, 1289, 1289, 3615, 3615, 3618, 3618, 3618, 3618, 3623, 3623, 3637, 3637, 3637, 3637]}, "dispersion_cm-1": {"(ζ, 0, 0)": {"ζ = 0": [-19, -17, 0, 0, 0, 29, 29, 30, 30, 67, 78, 79, 79, 83, 94, 127, 127, 129, 146, 146, 148, "…", 3624, 3633, 3633, 3638, 3640, 3648], "ζ = 3/4*": [2, 4, 15, 22, 27, 33, 44, 68, 69, 86, 86, 88, 91, 95, 106, "…", 3625, 3635, 3636, 3638, 3639], "ζ = 3/2": [-11, 15, 22, 24, 24, 24, 37, 44, 73, 86, 89, 95, 99, 107, 111, "…", 3632, 3633, 3634, 3636, 3641]}, "(ζ, ζ, 0)": {"ζ = 0": [-19, -17, 0, 0, 0, 29, 29, 30, 30, 67, 78, 79, 79, 83, 94, 127, 127, 129, 146, 146, 148, "…", 3624, 3633, 3633, 3638, 3640, 3648], "ζ = 1/3*": [-8, 10, 19, 22, 29, 31, 56, 58, 70, 87, 88, 94, 103, 104, 111, "…", 3627, 3635, 3635, 3638, 3641], "ζ = 1/2": [-11, 15, 22, 24, 24, 24, 37, 44, 73, 86, 89, 95, 99, 107, 111, "…", 3632, 3633, 3634, 3636, 3641]}, "(0, 0, ζ)": {"ζ = 0": [-19, -19, 0, 0, 0, 29, 29, 30, 42, 67, 67, 79, 79, 83, 94, 127, 127, 142, 146, 146, 148, 148, 153, 160, "…", 3619, 3619, 3622, 3624, 3633, 3633, 3640, 3640], "ζ = 3/4*": [-14, -14, 23, 23, 33, 34, 40, 40, 62, 72, 72, 83, 85, 85, 95, 125, 125, 130, 130, 142, 142, 143, 145, "…", 3619, 3619, 3623, 3623, 3634, 3634, 3640, 3640], "ζ = 3/2": [11, 11, 11, 11, 34, 34, 70, 70, 70, 70, 84, 84, 100, 100, 100, 100, 118, 118, 132, 132, 132, 132, 148, 148, 168, 168, 168, 168, 169, 169, 214, 214, 214, 214, 247, 247, 315, 315, 315, 315, 339, 339, 342, 342, 342, 342, "…", 1289, 1289, 3615, 3615, 3618, 3618, 3618, 3618, 3623, 3623, 3637, 3637, 3637, 3637]}}, "density_of_states": {"bin_width_cm-1": 200, "percent_of_modes": [22, 18, 22, 1, 9, 17, 2, 0, 0, 0, 0, 0, 0, 0, 0, 0, 0, 0, 9], "percent_imaginary": 0.8}, "mean_frequency_cm-1": null, "zero_point_energy_meV_per_atom": null, "vibrational_entropy_J_per_K_mol_atoms": null, "isochoric_heat_capacity_J_per_K_mol_atoms": null}, "ground_state": {"method": "r²SCAN+U", "program": "our DFT code", "energy_above_hull_meV_per_atom": 22, "magnetic_order": "antiferromagnetic"}, "notes_on_the_results": {"notes": ["The force constants are from frozen waves at 4 distinct wavevectors, on a superlattice that is at least 18 Å across. One more wave was calculated, where the interpolation was imaginary.", "It isn't settled whether any mode is imaginary. The lowest calculated mode is 19i cm⁻¹ at Γ. That mode's stiffness is within the calculation's noise of zero. It has 85% of its kinetic energy on O.", "The sums over the modes don't count as values, since they need every mode to be real, which is in doubt. With every imaginary mode, which is 0.8% of all, taken as a real one of the same size, the sums over the zone give a mean frequency of 812 cm⁻¹, a zero-point energy of 151.0 meV per atom, and at 298 K an entropy of 16.4 and a heat capacity of 13.9 J/(K·mol of atoms). The lowest gap in the spectrum runs from 390 to 420 cm⁻¹.", "The forces are those of its calculated antiferromagnetic order at 0 K.", "The dispersion's lines are in the reciprocal axes of the conventional cell, and run from Γ up to the wave that doubles the primitive cell. A point with * is interpolated, which is least sure for the lowest branches, and can make a real mode imaginary. At ζ = 0 the longitudinal modes have their shift for that direction. Here the interpolation may well make the lowest modes too soft. Only the lowest and the highest modes are listed, and … stands for the rest.", "The remaining notes are on the crystal's structure and ground state.", "The crystal's relaxation moved far from the starting structure."]}, "run_times": {"this_property": ["Our DFT code, r²SCAN+U single point, 171 runs (spin-polarised): from 14 s (44 atoms, 3×3×3 k-mesh) to 2.0 min (132 atoms, 9 k-points) on 16 vCPUs (AMD EPYC), summing to 3.8 h.", "Our DFT code, PBEsol+U single point (44 atoms, 16 k-points, spin-polarised): 15 s on 4 vCPUs (AMD EPYC).", "Our DFT code, PBEsol+U single point (44 atoms, 108 k-points, spin-polarised): 17 s on 16 vCPUs (AMD EPYC).", "Our DFT code, PBEsol+U relaxation (44 atoms, 16 k-points, spin-polarised, 7 steps): 16 s on 16 vCPUs (AMD EPYC).", "Our DFT code, PBEsol+U single point with band energies, 2 runs (44 atoms, 108 k-points, spin-polarised): 27 s (bands at 21 k-points) and 30 s (bands at 35 k-points) on 16 vCPUs (AMD EPYC).", "Our DFT code, PBEsol+U DFPT permittivity and Born charges with their ground state (44 atoms, 3×3×3 k-mesh, further k-points of its own for the field's response, spin-polarised): 51 s on 16 vCPUs (AMD EPYC).", "phonopy, phonon spectrum and thermal properties from given force constants (44 atoms): 18 s on 4 vCPUs (AMD EPYC).", "phonopy, phonon density of states from given force constants (44 atoms): 8 s on 4 vCPUs (AMD EPYC).", "phonopy, phonon dispersion from given force constants (44 atoms): 3 s on 4 vCPUs (AMD EPYC).", "Together these used 61 vCPU-hours."]}}